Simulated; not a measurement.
{"material": "amorphous SiO₂/largely crystalline HfO₂ with an oxide layer of 50% Be and 50% P", "family": "dipole layers between amorphous silica and largely crystalline hafnia", "design": {"dopant": "Be", "codopant": "P", "share": 50}, "added_cations_1e14_per_cm2": {"Be": 3.63, "P": 3.63}, "method": "Learned potentials made this structure. NEP89 quenched the two films, and PET-MAD relaxed them, and then, with every mass set to 25 u, melted the middle of the stack at 5000 K, held it at 3200 K for 4.5 ps, cooled it to 1400 K in 9 ps and then to 100 K, and relaxed it. r²SCAN at 500 eV (PAW, Γ point, dipole correction) then relaxed it for up to 12 steps, towards 0.12 eV/Å. Atoms tagged 0 stayed where the potentials put them, and those tagged 2 moved as one body. The undoped stacks' and crystalline oxides' values were calculated beforehand in the DFT code, with the same PAW files. A threshold shift is the vacuum step of a blank, which is the same stack with a layer of HfO₂, less this stack's. In trials with P alone, no chain of bonds joined the silica to the hafnia in 3 of 16 cells. The shift of such a cell is that of two separate faces with the oxide between them, and not of a bonded gate stack.", "check_against_measurements": "This method missed its check: for six elements, differences between mean shifts were 0.32 V off, where 0.25 was allowed and predicting no change gives 0.44. That supports a large change's direction, and not its size. The other quantities are unchecked. No measured shift was compared for Be. No measured shift was compared for P.", "limits": "There is no silicon channel, gate metal or fixed charge, and the layer was put at the interface by hand. The potentials have no explicit long-range electrostatics. PET-MAD's energies favour large dipoles more than r²SCAN's do, so it probably exaggerates differences between layers. The slab's free faces can set its gap. The melt's height is fixed by an assumed volume for each oxide, which the added thickness mostly repeats.", "note": "This is one small glass. Its step scatters from glass to glass by 0.6 to 1.2 V, depending on the layer, so only the mean of many is a prediction. A state's shares are as the DFT code divides it among the atoms, and another division would give other shares.", "zero_of_the_shifts": "The blank only adds HfO₂ to HfO₂, which should shift nothing, yet its vacuum step lies 0.26 ± 0.05 V from that of the stack with no layer, for an unknown cause. So the zero of these shifts is unsure by about that much, and those from the blank were mostly more negative than the measured ones. This layer's mean shift is negative from the blank and positive from the stack with no layer, so the calculation doesn't show which way it moves a threshold.", "threshold_shift_of_all_cells_V": {"mean": -0.254, "standard_error": 0.106, "cells": 126, "mean_from_the_stack_with_no_layer": 0.026}, "r2SCAN": {"vacuum_step_hafnia_less_silica_eV": -1.324, "slab_gap_eV": 3.997, "highest_filled_state_shares": {"Si": 0.0, "O": 0.94, "Hf": 0.01, "Be": 0.0, "P": 0.04}, "lowest_empty_state_shares": {"Si": 0.0, "O": 0.39, "Hf": 0.61, "Be": 0.0, "P": 0.0}, "threshold_shift_V": -0.049, "largest_force_left_eV_per_angstrom": 0.098, "dopants": {"Be": {"effective_coordination_number": 2.99, "oxygen_bond_angstrom": 1.557, "share_of_its_oxygens_on_Si": 0.36, "share_of_its_oxygens_on_Hf": 0.36}, "P": {"effective_coordination_number": 3.86, "oxygen_bond_angstrom": 1.534, "share_of_its_oxygens_on_Si": 0.13, "share_of_its_oxygens_on_Hf": 0.53}}, "Si_O_Si_bridges": 45, "oxygens_on_one_Si": 6, "O_O_bonds": 0}, "structure_from_the_learned_potentials": {"cell_angstrom": [10.5, 10.5, 29.0], "elements": "Si Si Si O Si O Si O O O O Si Si Si Si O O Si O Si Si O O Si O Si O O Si O O Si O Si O Si Si O Si Si Si O O O O O O O O Si O O O O Si O O O O O O O O O O O O O O O O O O Hf Hf O O O O O O O O O Hf O O O O O O O O Hf O O O Hf O Hf O O Hf O Hf Hf Hf O O O Hf O O Hf Hf O O Hf O O Hf Hf O O O Hf Hf O O Hf Hf O Hf O O O O Hf Hf O O Hf O O Be Be O O O O Be O P P P O O O O O O O O Be O P", "tags": "1011110001110111010111011010011010000100011100000101010010010000010101112111121121112221222121112212112211222222221122221121211112112121121212211111111111111111111111", "positions_angstrom": [[3.0, 6.756, 11.374], [4.583, 10.281, 6.234], [5.685, 5.878, 11.158], [0.295, 8.779, 10.372], [0.242, 8.116, 14.406], [1.796, 0.153, 11.981], [7.96, 3.932, 8.619], [3.571, 0.845, 5.476], [2.392, 4.998, 7.738], [3.064, 2.694, 11.259], [5.878, 6.782, 9.819], [8.608, 5.407, 11.241], [2.43, 1.911, 5.993], [1.936, 1.48, 11.061], [4.609, 2.933, 10.625], [2.696, 0.761, 9.793], [4.439, 0.126, 7.837], [0.649, 5.382, 13.137], [9.932, 1.533, 7.492], [6.655, 2.319, 12.726], [9.342, 1.26, 11.442], [4.472, 6.515, 12.076], [4.771, 2.489, 9.014], [1.348, 9.146, 11.612], [5.071, 4.454, 10.724], [3.667, 1.329, 8.638], [3.122, 6.271, 9.84], [2.744, 3.464, 5.564], [8.448, 7.494, 6.79], [0.081, 6.532, 14.174], [1.437, 4.238, 13.997], [3.612, 7.319, 6.521], [1.799, 6.006, 12.164], [7.721, 10.218, 6.052], [0.664, 5.128, 5.872], [2.115, 6.365, 8.569], [6.062, 6.389, 8.259], [8.2, 2.185, 12.197], [2.249, 4.91, 6.113], [8.604, 1.15, 8.346], [9.87, 1.815, 5.888], [9.362, 10.46, 12.388], [9.009, 6.814, 10.525], [8.342, 4.181, 10.19], [9.361, 3.34, 5.551], [0.924, 1.578, 5.423], [7.606, 2.42, 8.161], [9.434, 7.773, 8.068], [8.337, 8.736, 5.75], [10.074, 7.534, 9.547], [4.711, 6.505, 7.399], [5.688, 2.064, 11.436], [7.852, 10.403, 7.665], [7.436, 8.949, 13.813], [9.651, 4.77, 6.294], [9.295, 4.494, 7.867], [0.675, 6.402, 9.242], [6.132, 10.405, 5.707], [3.072, 6.178, 5.464], [6.408, 3.686, 13.484], [4.128, 8.732, 5.934], [7.008, 7.414, 7.484], [8.808, 6.131, 5.96], [6.715, 4.896, 8.249], [2.352, 7.602, 7.53], [0.814, 8.602, 13.027], [8.712, 0.802, 5.309], [2.712, 8.333, 11.325], [2.51, 1.845, 7.62], [8.873, 0.898, 9.913], [7.137, 5.763, 11.885], [9.805, 4.982, 12.279], [8.689, 1.609, 23.618], [3.43, 6.83, 19.528], [8.522, 10.23, 19.496], [1.927, 5.788, 16.308], [2.04, 5.534, 19.055], [8.659, 3.36, 21.663], [9.951, 3.314, 18.14], [7.385, 5.198, 19.832], [1.005, 8.595, 23.691], [4.654, 8.683, 19.954], [7.652, 6.242, 17.636], [4.673, 5.257, 20.014], [4.814, 5.097, 22.148], [8.693, 8.601, 23.627], [8.656, 10.348, 21.671], [2.585, 7.834, 17.596], [5.934, 3.35, 21.851], [3.444, 1.601, 23.63], [8.662, 6.859, 21.662], [7.406, 8.39, 19.336], [0.689, 6.853, 21.862], [5.818, 4.984, 18.42], [1.707, 3.24, 16.937], [9.92, 5.096, 19.906], [3.445, 8.592, 23.618], [7.403, 6.85, 23.244], [6.117, 1.141, 13.754], [10.069, 5.105, 22.149], [4.623, 3.6, 17.587], [3.409, 7.427, 15.147], [7.398, 3.355, 23.244], [3.41, 6.83, 21.67], [8.648, 6.778, 19.51], [3.322, 10.294, 19.597], [10.069, 8.6, 22.161], [3.404, 10.354, 21.673], [3.405, 3.341, 21.664], [3.443, 5.088, 23.624], [10.07, 1.602, 22.156], [1.003, 1.603, 23.686], [1.0, 5.103, 23.682], [7.401, 10.352, 23.252], [5.814, 8.839, 18.128], [6.916, 4.835, 15.86], [0.682, 3.352, 21.865], [2.154, 10.348, 23.261], [6.254, 8.598, 23.675], [0.683, 10.35, 21.878], [8.583, 3.468, 19.622], [2.862, 3.805, 15.319], [6.248, 5.101, 23.673], [1.61, 0.245, 18.504], [8.69, 5.109, 23.615], [0.545, 1.734, 17.572], [5.425, 1.776, 18.096], [9.651, 9.924, 17.726], [6.87, 0.249, 18.585], [2.153, 6.844, 23.255], [0.575, 5.04, 17.896], [4.472, 1.453, 19.924], [4.813, 1.602, 22.154], [9.869, 8.641, 20.02], [6.251, 1.608, 23.677], [9.458, 1.518, 19.892], [10.265, 6.958, 18.103], [4.821, 8.596, 22.151], [0.739, 8.705, 18.477], [5.929, 10.351, 21.867], [9.458, 5.123, 16.291], [2.153, 3.348, 23.252], [5.935, 6.847, 21.853], [6.939, 3.049, 18.592], [9.741, 10.229, 16.135], [8.756, 9.73, 13.544], [0.354, 1.981, 11.153], [2.093, 8.54, 19.9], [5.738, 1.433, 16.143], [4.331, 10.217, 14.833], [4.513, 6.507, 14.604], [5.86, 7.139, 14.391], [8.096, 5.731, 16.239], [2.358, 7.262, 16.189], [6.939, 8.037, 14.906], [4.416, 10.293, 17.909], [10.331, 1.096, 15.953], [3.896, 2.227, 14.703], [8.141, 6.993, 15.27], [5.006, 6.884, 18.049], [9.648, 9.251, 14.858], [6.635, 8.723, 16.237], [1.152, 8.208, 15.799], [5.941, 4.435, 14.667], [4.44, 4.99, 14.857], [4.972, 1.033, 14.855]]}, "structure_after_r2SCAN": {"cell_angstrom": [10.5, 10.5, 29.0], "elements": "Si Si Si O Si O Si O O O O Si Si Si Si O O Si O Si Si O O Si O Si O O Si O O Si O Si O Si Si O Si Si Si O O O O O O O O Si O O O O Si O O O O O O O O O O O O O O O O O O Hf Hf O O O O O O O O O Hf O O O O O O O O Hf O O O Hf O Hf O O Hf O Hf Hf Hf O O O Hf O O Hf Hf O O Hf O O Hf Hf O O O Hf Hf O O Hf Hf O Hf O O O O Hf Hf O O Hf O O Be Be O O O O Be O P P P O O O O O O O O Be O P", "tags": "1011110001110111010111011010011010000100011100000101010010010000010101112111121121112221222121112212112211222222221122221121211112112121121212211111111111111111111111", "positions_angstrom": [[3.018, 6.719, 11.33], [4.583, 10.281, 6.234], [5.722, 5.841, 11.144], [0.356, 8.776, 10.293], [0.348, 7.929, 14.291], [1.873, 0.079, 11.996], [7.96, 3.932, 8.619], [3.571, 0.845, 5.476], [2.392, 4.998, 7.738], [3.191, 2.588, 11.323], [5.879, 6.776, 9.83], [8.63, 5.386, 11.213], [2.43, 1.911, 5.993], [2.032, 1.413, 11.089], [4.689, 2.896, 10.623], [2.729, 0.717, 9.789], [4.439, 0.126, 7.837], [0.715, 5.221, 13.009], [9.932, 1.533, 7.492], [6.83, 2.214, 12.633], [9.476, 1.187, 11.392], [4.482, 6.448, 12.117], [4.771, 2.489, 9.014], [1.395, 9.102, 11.55], [5.055, 4.444, 10.738], [3.667, 1.329, 8.638], [3.172, 6.26, 9.801], [2.744, 3.464, 5.564], [8.448, 7.494, 6.79], [0.244, 6.344, 14.104], [1.498, 3.998, 13.731], [3.612, 7.319, 6.521], [1.84, 5.905, 12.05], [7.721, 10.218, 6.052], [0.664, 5.128, 5.872], [2.115, 6.365, 8.569], [6.062, 6.389, 8.259], [8.378, 2.116, 12.156], [2.249, 4.91, 6.113], [8.604, 1.15, 8.346], [9.87, 1.815, 5.888], [9.516, 10.359, 12.287], [9.025, 6.808, 10.521], [8.334, 4.162, 10.181], [9.361, 3.34, 5.551], [0.924, 1.578, 5.423], [7.606, 2.42, 8.161], [9.434, 7.773, 8.068], [8.337, 8.736, 5.75], [10.087, 7.526, 9.532], [4.711, 6.505, 7.399], [5.889, 2.099, 11.308], [7.852, 10.403, 7.665], [7.62, 8.665, 13.458], [9.651, 4.77, 6.294], [9.295, 4.494, 7.867], [0.684, 6.381, 9.251], [6.132, 10.405, 5.707], [3.072, 6.178, 5.464], [6.63, 3.517, 13.497], [4.128, 8.732, 5.934], [7.008, 7.414, 7.484], [8.808, 6.131, 5.96], [6.715, 4.896, 8.249], [2.352, 7.602, 7.53], [0.821, 8.427, 12.882], [8.712, 0.802, 5.309], [2.773, 8.296, 11.284], [2.51, 1.845, 7.62], [8.946, 0.863, 9.881], [7.159, 5.719, 11.877], [9.835, 4.909, 12.196], [9.069, 1.317, 23.288], [3.803, 6.53, 19.19], [8.891, 9.956, 19.199], [2.136, 5.555, 15.963], [2.41, 5.242, 18.707], [9.038, 3.068, 21.334], [10.284, 3.053, 17.811], [7.786, 4.928, 19.402], [1.384, 8.303, 23.362], [5.026, 8.376, 19.653], [7.978, 6.314, 17.324], [5.04, 4.968, 19.698], [5.193, 4.805, 21.818], [9.072, 8.309, 23.298], [9.036, 10.056, 21.342], [2.981, 7.552, 17.19], [6.313, 3.058, 21.522], [3.823, 1.31, 23.3], [9.042, 6.567, 21.333], [7.773, 8.153, 19.152], [1.068, 6.562, 21.533], [6.162, 4.68, 18.078], [2.024, 2.993, 16.641], [10.292, 4.827, 19.591], [3.824, 8.3, 23.288], [7.782, 6.558, 22.914], [6.262, 0.917, 13.472], [10.449, 4.813, 21.82], [4.968, 3.285, 17.34], [3.4, 7.199, 14.581], [7.777, 3.063, 22.914], [3.79, 6.539, 21.34], [9.035, 6.538, 19.183], [3.696, 9.988, 19.27], [10.449, 8.308, 21.831], [3.783, 10.062, 21.344], [3.784, 3.05, 21.334], [3.822, 4.796, 23.294], [10.449, 1.311, 21.826], [1.382, 1.311, 23.357], [1.379, 4.811, 23.352], [7.78, 10.06, 22.922], [6.22, 8.517, 17.862], [6.98, 4.729, 15.841], [1.061, 3.061, 21.536], [2.534, 10.056, 22.932], [6.633, 8.306, 23.346], [1.062, 10.058, 21.548], [8.944, 3.189, 19.295], [3.013, 3.593, 14.958], [6.628, 4.809, 23.344], [1.997, -0.029, 18.178], [9.069, 4.817, 23.285], [0.879, 1.463, 17.299], [5.789, 1.469, 17.802], [10.015, 9.705, 17.451], [7.27, -0.042, 18.226], [2.532, 6.553, 22.925], [0.908, 4.776, 17.605], [4.851, 1.145, 19.612], [5.192, 1.31, 21.824], [10.27, 8.375, 19.685], [6.63, 1.316, 23.347], [9.881, 1.242, 19.567], [10.632, 6.687, 17.79], [5.2, 8.304, 21.822], [1.122, 8.449, 18.109], [6.308, 10.06, 21.538], [9.567, 4.851, 16.036], [2.533, 3.057, 22.923], [6.314, 6.555, 21.524], [7.3, 2.73, 18.297], [9.997, 10.055, 15.908], [8.903, 9.523, 13.359], [0.466, 1.924, 11.122], [2.473, 8.234, 19.52], [5.908, 1.159, 15.834], [4.443, 10.0, 14.51], [4.564, 6.337, 13.951], [5.94, 6.966, 14.178], [8.274, 5.582, 15.999], [2.58, 7.026, 15.811], [7.096, 7.802, 14.584], [4.81, 9.949, 17.618], [10.65, 0.882, 15.667], [4.074, 2.013, 14.397], [8.264, 6.686, 14.861], [5.352, 6.593, 17.745], [9.733, 9.039, 14.728], [6.916, 8.53, 15.909], [1.335, 8.03, 15.632], [6.039, 4.312, 14.59], [4.541, 4.829, 14.522], [5.113, 0.799, 14.563]]}, "run_times": ["melt and quench of 2 cells with the learned potential PET-MAD, 64 runs (166 atoms): 2,256 to 5,092 s each on 4 vCPUs (AMD EPYC, Intel Xeon).", "r²SCAN relaxation, 126 runs (166 atoms): 120 to 810 s each on 16 vCPUs (AMD EPYC, Intel Xeon).", "HSE06 single point, 4 runs (166 atoms): 592 to 668 s each on 16 vCPUs (AMD EPYC, Intel Xeon)."]}